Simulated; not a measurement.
{"material": "amorphous Si₇₈Al₂₂ oxynitride with 33% N", "family": "silicate glasses and oxynitrides", "design": {"base": "Si", "second": "Al", "second_percent": 22, "third": null, "third_percent": 0, "fourth": null, "fourth_percent": 0, "nitrogen": 33}, "nominal_atomic_percent": {"Al": 8.39, "N": 20.42, "O": 41.45, "Si": 29.74}, "method": "One cell of this glass, which learned potentials quenched from the melt and DFT then relaxed. One cell's values scatter about the glass's. Springs kept the hot anions from pairing. So fast a quench leaves more disorder than a real glass has, and the composition may really crystallise or unmix. VASP then calculated the cells in r²SCAN+rVV10 at one k-point, without spin. A cell counts as relaxed if no force is over 0.15 eV/Å. A learned potential proposes how the ions follow a strain or a field, and directions in which it slides are pinned. That can leave one cell's modulus a fifth too high. The moduli are Voigt's averages, an upper bound. Neighbours are counted within 1.32 times the cation's usual distance to its three nearest anions, and their means are over the cations. The mean bond length averages each kind of bond's median. The formation energy is from the elements' crystals and molecules, whose runs had their own cutoff and k-meshes, with no correction. The electrons' responses are plain r²SCAN's. The spectrum is of independent electrons on a finer mesh, with the empty bands raised by HSE06's shift. Tauc's line is fitted where α is 30,000 to 200,000 per cm, and no gap is given where it ends well below the cells' lowest transitions. The index is at 633 nm, from ε∞ in a finite field, with that spectrum's dispersion.", "check_against_measurements": {"summary": "Against measurements on dense films and bulk glasses of oxides and oxynitrides, this method's mean error, and its root-mean-square error in a change, were: density 1% low and 5% (45 cases); Young's modulus 18% low and 21% (29 cases); index 1% high and 3% (34 cases); dielectric constant κ 3% low and 37% (76 cases); Tauc gap 13% low and 23% (31 cases, and 1 with no value). Over amorphous materials of all sorts, they were 1% high and 2% for 50 bond lengths, and 1% high and 13% for 53 coordination numbers. No formation energy or thermal conductivity was compared.", "properties": {"density": {"bar": "met", "least_change_taken_as_resolved": "12%"}, "Young's modulus": {"bar": "missed, with an error in a change of 21% (23% among films), against a bar of 11% and 64% for predicting no change", "least_change_taken_as_resolved": "26%"}, "refractive index": {"bar": "missed, with an error in a change of 4.1% among films, against a bar of 3.5% and 19% for predicting no change", "least_change_taken_as_resolved": "7%"}, "dielectric constant κ": {"bar": "missed, with an error in a change of 37% (45% among films), against a bar of 15% and 90% for predicting no change", "least_change_taken_as_resolved": "57%"}, "Tauc gap": {"bar": "missed, with an error in a change of 23%, against a bar of 9% and 39% for predicting no change", "least_change_taken_as_resolved": "26%"}, "mean bond length": {"bar": "missed, with an error in a change of 2.7% among films, against a bar of 2% and 22% for predicting no change", "least_change_taken_as_resolved": "4%"}, "mean coordination number": {"bar": "missed, with an error in a change of 13% (15% among films), against a bar of 10% and 69% for predicting no change", "least_change_taken_as_resolved": "17%"}}}, "atoms_in_the_cell": {"Al": 9, "N": 21, "O": 42, "Si": 30}, "density_g_per_cm3": 2.833, "youngs_modulus_gpa": 152.769, "mean_coordination": 4.205, "mean_bond_length_angstrom": 1.73, "formation_energy_ev_per_atom": -2.289, "static_dielectric_constant": 6.775, "refractive_index": 1.731, "tauc_gap_ev": 5.91, "bulk_modulus_gpa": 98.895, "shear_modulus_gpa": 61.474, "electronic_dielectric_constant": 2.941, "hse06_gap_between_levels_at_gamma_ev": 5.155, "failures": [], "structure_from_the_learned_potential": {"cubic_cell_side_angstrom": 10.653, "positions_angstrom": {"Al": [[0.59, 2.227, 4.977], [7.45, 0.741, 2.642], [5.913, 7.512, 5.444], [8.156, 1.416, 0.074], [5.106, 1.196, 1.429], [10.011, 9.992, 2.06], [0.064, 4.684, 4.292], [7.474, 5.043, 1.033], [1.051, 8.223, 0.445]], "N": [[6.955, 2.52, 9.256], [10.071, 2.986, 3.783], [9.104, 1.082, 1.76], [5.613, 5.486, 1.344], [2.848, 5.803, 8.571], [7.635, 8.173, 5.0], [8.465, 6.481, 1.626], [10.066, 9.725, 4.079], [1.594, 0.624, 5.024], [3.94, 2.112, 5.141], [2.944, 4.522, 0.712], [2.152, 8.62, 4.044], [9.598, 6.231, 4.129], [2.493, 7.361, 6.667], [4.239, 4.882, 5.99], [1.62, 3.103, 9.327], [0.626, 0.489, 8.39], [4.361, 7.573, 4.527], [3.081, 0.95, 7.517], [8.522, 1.312, 7.122], [5.177, 7.128, 7.178]], "O": [[6.703, 0.669, 0.982], [6.251, 3.394, 4.887], [6.612, 4.361, 7.365], [7.375, 5.044, 9.932], [8.741, 6.357, 6.733], [8.185, 8.44, 10.513], [1.79, 3.681, 4.638], [7.534, 0.1, 4.234], [4.356, 3.665, 3.017], [9.733, 1.986, 9.682], [4.622, 1.142, 9.763], [6.252, 8.115, 1.564], [1.083, 10.546, 2.454], [0.358, 2.286, 6.884], [3.822, 9.874, 5.794], [0.009, 4.711, 6.049], [1.3, 8.369, 9.031], [2.508, 3.338, 7.085], [1.509, 1.134, 0.313], [10.532, 9.599, 0.044], [9.526, 9.112, 8.343], [1.436, 6.545, 0.349], [5.832, 1.565, 3.047], [9.111, 4.202, 8.163], [5.157, 2.896, 0.747], [2.399, 9.304, 0.599], [8.333, 9.223, 2.346], [3.591, 0.622, 1.875], [4.397, 9.381, 8.649], [5.807, 0.672, 7.546], [3.871, 7.666, 1.72], [2.582, 6.037, 2.95], [4.341, 3.764, 9.135], [8.203, 3.497, 1.588], [5.157, 7.321, 9.983], [6.774, 5.879, 5.175], [7.772, 0.125, 9.394], [0.206, 6.236, 8.19], [6.888, 8.627, 8.284], [0.096, 3.158, 1.089], [0.366, 5.331, 2.338], [0.001, 8.002, 1.975]], "Si": [[5.967, 4.612, 5.911], [3.109, 3.591, 5.637], [2.234, 0.07, 1.263], [7.823, 8.005, 1.354], [0.583, 2.341, 10.455], [9.907, 6.602, 2.504], [4.465, 4.281, 1.521], [7.568, 4.13, 8.66], [1.795, 2.066, 7.895], [9.889, 5.335, 7.264], [5.11, 2.617, 4.039], [3.154, 8.404, 5.446], [4.4, 0.296, 8.321], [3.129, 0.707, 5.783], [8.373, 6.65, 5.186], [0.239, 9.675, 9.07], [9.953, 1.446, 7.889], [3.279, 7.503, 3.221], [5.284, 2.645, 9.759], [2.832, 4.361, 9.563], [3.76, 6.172, 7.092], [8.446, 9.45, 4.266], [1.842, 5.573, 1.551], [1.067, 9.957, 4.068], [8.122, 9.169, 9.116], [9.581, 2.724, 2.2], [5.381, 8.071, 8.561], [7.244, 1.149, 8.098], [1.632, 6.982, 8.134], [5.165, 7.093, 0.945]]}}, "structure_relaxed_by_dft": {"cubic_cell_side_angstrom": 10.634, "positions_angstrom": {"Al": [[0.583, 2.223, 4.971], [7.437, 0.749, 2.63], [5.905, 7.502, 5.435], [8.151, 1.42, 0.076], [5.097, 1.183, 1.396], [9.997, 9.957, 2.035], [0.069, 4.678, 4.279], [7.448, 5.024, 1.034], [1.063, 8.203, 0.443]], "N": [[6.949, 2.515, 9.23], [10.037, 2.977, 3.784], [9.099, 1.071, 1.746], [5.601, 5.478, 1.36], [2.847, 5.793, 8.559], [7.613, 8.166, 4.996], [8.445, 6.461, 1.622], [10.045, 9.708, 4.072], [1.596, 0.627, 5.018], [3.939, 2.105, 5.137], [2.941, 4.502, 0.718], [2.151, 8.609, 4.029], [9.582, 6.232, 4.129], [2.487, 7.35, 6.656], [4.237, 4.871, 5.968], [1.605, 3.112, 9.303], [0.617, 0.491, 8.368], [4.357, 7.561, 4.514], [3.074, 0.949, 7.513], [8.499, 1.311, 7.091], [5.169, 7.111, 7.162]], "O": [[6.701, 0.665, 0.966], [6.255, 3.374, 4.868], [6.605, 4.346, 7.341], [7.339, 5.035, 9.913], [8.723, 6.352, 6.732], [8.173, 8.429, 10.5], [1.783, 3.673, 4.616], [7.516, 0.112, 4.222], [4.341, 3.652, 3.024], [9.711, 1.989, 9.66], [4.618, 1.141, 9.77], [6.23, 8.104, 1.562], [1.077, 10.53, 2.453], [0.352, 2.28, 6.861], [3.823, 9.856, 5.787], [0.023, 4.723, 6.037], [1.306, 8.357, 9.028], [2.505, 3.335, 7.063], [1.5, 1.144, 0.313], [10.514, 9.585, 0.057], [9.516, 9.085, 8.326], [1.421, 6.519, 0.352], [5.823, 1.556, 3.021], [9.104, 4.195, 8.155], [5.166, 2.899, 0.749], [2.399, 9.301, 0.595], [8.318, 9.195, 2.356], [3.58, 0.643, 1.883], [4.393, 9.361, 8.654], [5.787, 0.669, 7.536], [3.844, 7.648, 1.702], [2.583, 6.017, 2.951], [4.331, 3.752, 9.115], [8.171, 3.469, 1.572], [5.151, 7.292, 9.961], [6.765, 5.865, 5.16], [7.761, 0.123, 9.372], [0.206, 6.232, 8.196], [6.883, 8.606, 8.262], [0.091, 3.169, 1.091], [0.365, 5.319, 2.36], [0.005, 7.988, 1.969]], "Si": [[5.959, 4.597, 5.887], [3.103, 3.588, 5.612], [2.225, 0.084, 1.266], [7.802, 7.986, 1.356], [0.576, 2.354, 10.434], [9.882, 6.593, 2.505], [4.459, 4.271, 1.53], [7.556, 4.123, 8.64], [1.788, 2.07, 7.88], [9.877, 5.332, 7.258], [5.107, 2.594, 4.028], [3.15, 8.391, 5.432], [4.385, 0.295, 8.324], [3.127, 0.706, 5.778], [8.355, 6.649, 5.185], [0.242, 9.662, 9.057], [9.925, 1.444, 7.863], [3.272, 7.49, 3.214], [5.286, 2.65, 9.741], [2.826, 4.354, 9.547], [3.754, 6.157, 7.075], [8.425, 9.437, 4.251], [1.836, 5.546, 1.557], [1.058, 9.943, 4.068], [8.111, 9.147, 9.098], [9.558, 2.711, 2.199], [5.376, 8.049, 8.544], [7.229, 1.143, 8.074], [1.637, 6.971, 8.126], [5.149, 7.075, 0.941]]}}, "run_times": ["melt and quench on the learned potential PET-MAD-S 1.6 (with VASP's single points, to correct its pressure), 6 runs (97 to 102 atoms): 6,674 to 8,398 s each on 4 vCPUs (AMD EPYC).", "r²SCAN+rVV10 relaxation in VASP, 6 runs (97 to 102 atoms): 180 to 763 s each on 16 vCPUs (AMD EPYC, Intel Xeon).", "r²SCAN response to a field in VASP, 4 runs (97 to 102 atoms): 345 to 1,116 s each on 16 vCPUs (AMD EPYC, Intel Xeon).", "r²SCAN+rVV10 force constants in VASP, 4 runs (97 to 102 atoms): 341 to 834 s each on 16 vCPUs (AMD EPYC, Intel Xeon).", "r²SCAN+rVV10 elastic constants in VASP, 6 runs (97 to 102 atoms): 628 to 1,330 s each on 16 vCPUs (AMD EPYC, Intel Xeon).", "HSE06 levels in VASP, 4 runs (97 to 102 atoms): 72 to 111 s each on 16 vCPUs (AMD EPYC, Intel Xeon).", "r²SCAN optical spectrum in VASP, 4 runs (97 to 102 atoms): 304 to 454 s each on 16 vCPUs (AMD EPYC, Intel Xeon)."]}